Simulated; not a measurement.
{"formula": "Ag2SiTe2Se", "space_group": "Cmc2_1", "property": "phonon spectrum", "method": {"name": "harmonic phonons by finite displacements in r²SCAN+rVV10", "program": "Our DFT code for the forces and phonopy 4.13 for the interpolation, with our own scripts for the force constants and sums", "known_error": "In our tests of r²SCAN, 11 of 136 crystals with a measured structure had an imaginary mode, and in 7 crystals whose lowest mode was at 20i to 73i cm⁻¹, VASP's lay within 9 cm⁻¹ of it."}, "notes": ["The force constants are from frozen waves at 6 distinct wavevectors, on a superlattice that is at least 13 Å across.", "The LO–TO splitting is from Born charges and ε∞ found by perturbation theory in our DFT code with r²SCAN.", "The optical frequencies at Γ are without the shift of the longitudinal modes.", "The zone's boundary is listed only where a wave doubles the cell.", "The dispersion's lines are in the reciprocal axes of the conventional cell, and run from Γ up to the wave that doubles the primitive cell. A point with * is interpolated, which is least sure for the lowest branches, and can make a real mode imaginary. At ζ = 0 the longitudinal modes have their shift for that direction.", "A negative frequency is an imaginary one.", "Wavevectors q are in the reciprocal axes of the conventional cell.", "The values leave out spin–orbit coupling.", "The remaining notes are on the crystal's structure and ground state.", "r²SCAN+rVV10 puts Cu's and Ag's filled d levels too high, so such a compound's gap is typically 0.6 to 1.1 eV too narrow, and can close."], "caution": "Some of these results are doubtful; see the notes after them.", "structure": {"cell": {"a": 13.035, "b": 7.463, "c": 6.873}, "sites": [["Ag", "8b", 0.1475, 0.1585, 0], ["Si", "4a", 0, 0.355, 0.4885], ["Te", "8b", 0.1591, 0.1973, 0.3965], ["Se", "4a", 0, 0.3593, 0.8442]], "relaxed_in": "r²SCAN+rVV10", "starting_structure": "a calculated one from the Alexandria database"}, "values": {"has_imaginary_modes": true, "most_imaginary_frequency_cm-1": -8, "most_imaginary_at": "q = (1/2, 1/2, 0)", "highest_frequency_cm-1": 400, "optical_frequencies_at_gamma_cm-1": [20, 25, 32, 33, 40, 44, 54, 58, 62, 85, 95, 96, 107, 110, 111, 123, 133, 138, 138, 142, 142, 144, 148, 152, 153, 171, 178, 277, 292, 350, 367, 378, 383], "highest_longitudinal_frequency_at_gamma_cm-1": 392, "frequencies_at_zone_boundary_cm-1": {"q = (1/2, 1/2, 0)": [-8, 18, 25, 26, 28, 32, 39, 41, 49, 51, 67, 76, 86, 93, 95, 98, 114, 125, 126, 128, 135, 136, 138, 138, 141, 147, 149, 158, 171, 178, 278, 286, 354, 375, 382, 400], "q = (1/2, 1/2, 1/2)": [16, 16, 25, 25, 30, 30, 45, 45, 50, 50, 66, 66, 95, 95, 106, 106, 116, 116, 129, 129, 135, 135, 138, 138, 142, 142, 143, 143, 178, 178, 288, 288, 371, 371, 390, 390], "q = (0, 0, 1/2)": [18, 18, 23, 23, 26, 26, 38, 38, 57, 57, 58, 58, 93, 93, 101, 101, 118, 118, 128, 128, 136, 136, 136, 136, 145, 145, 149, 149, 178, 178, 298, 298, 369, 369, 384, 384], "q = (1, 0, 1/2)": [21, 21, 26, 26, 36, 36, 40, 40, 52, 52, 67, 67, 93, 93, 104, 104, 120, 120, 128, 128, 135, 135, 136, 136, 142, 142, 147, 147, 177, 177, 289, 289, 371, 371, 392, 392], "q = (1, 0, 0)": [23, 24, 27, 27, 32, 33, 38, 39, 47, 62, 66, 69, 78, 91, 96, 108, 114, 120, 127, 129, 133, 136, 139, 139, 144, 149, 151, 152, 169, 178, 278, 284, 355, 378, 383, 395]}, "dispersion_cm-1": {"(ζ, 0, 0)": {"ζ = 0": [0, 0, 0, 20, 25, 32, 33, 40, 43, 54, 58, 62, 90, 95, 96, 107, 110, 111, 123, 133, 138, 138, 142, 142, 144, 148, 153, 153, 171, 178, 277, 292, 350, 367, 383, 392], "ζ = 1/12*": [-1, 3, 8, 20, 25, 32, 33, 40, 43, 54, 58, 62, 89, 95, 96, 107, 111, 111, 123, 133, 138, 138, 142, 142, 144, 148, 153, 153, 171, 178, 277, 292, 350, 367, 383, 392], "ζ = 1/2*": [18, 19, 22, 26, 32, 35, 36, 36, 44, 53, 59, 63, 87, 95, 96, 106, 114, 114, 126, 131, 135, 138, 140, 141, 144, 149, 151, 153, 170, 178, 277, 288, 352, 372, 383, 394], "ζ = 1": [23, 24, 27, 27, 32, 33, 38, 39, 47, 62, 66, 69, 78, 91, 96, 108, 114, 120, 127, 129, 133, 136, 139, 139, 144, 149, 151, 152, 169, 178, 278, 284, 355, 378, 383, 395]}, "(0, ζ, 0)": {"ζ = 0": [0, 0, 0, 20, 25, 32, 33, 41, 43, 54, 58, 62, 85, 95, 96, 109, 110, 111, 123, 134, 138, 138, 142, 143, 144, 148, 152, 153, 171, 179, 277, 297, 350, 378, 378, 383], "ζ = 1/2*": [8, 20, 21, 26, 29, 33, 36, 42, 50, 53, 66, 75, 90, 92, 96, 97, 113, 124, 127, 129, 134, 136, 138, 138, 144, 145, 150, 158, 170, 178, 277, 287, 354, 377, 379, 399], "ζ = 7/12*": [-3, 20, 21, 27, 30, 31, 36, 40, 50, 53, 67, 78, 90, 92, 95, 97, 114, 124, 127, 129, 134, 135, 136, 137, 143, 145, 151, 157, 170, 178, 277, 285, 355, 378, 379, 400], "ζ = 1": [23, 24, 27, 27, 32, 33, 38, 39, 47, 62, 66, 69, 78, 91, 96, 108, 114, 120, 127, 129, 133, 136, 139, 139, 144, 149, 151, 152, 169, 178, 278, 284, 355, 378, 383, 395]}, "(0, 0, ζ)": {"ζ = 0": [0, 0, 0, 20, 25, 32, 33, 40, 44, 54, 58, 62, 85, 96, 96, 107, 110, 111, 123, 133, 138, 140, 142, 142, 145, 148, 152, 153, 171, 178, 292, 301, 350, 367, 378, 383], "ζ = 1/4*": [15, 16, 19, 25, 28, 31, 36, 39, 49, 54, 57, 61, 89, 90, 95, 108, 114, 114, 125, 132, 137, 138, 139, 142, 145, 146, 147, 151, 174, 180, 295, 300, 358, 369, 380, 384], "ζ = 1/2": [18, 18, 23, 23, 26, 26, 38, 38, 57, 57, 58, 58, 93, 93, 101, 101, 118, 118, 128, 128, 136, 136, 136, 136, 145, 145, 149, 149, 178, 178, 298, 298, 369, 369, 384, 384]}}, "density_of_states": {"bin_width_cm-1": 20, "percent_of_modes": [4, 16, 9, 5, 8, 7, 17, 13, 6, 0, 0, 0, 0, 1, 5, 0, 0, 1, 4, 5], "percent_imaginary": 0.1}, "mean_frequency_cm-1": null, "zero_point_energy_meV_per_atom": null, "vibrational_entropy_J_per_K_mol_atoms": null, "isochoric_heat_capacity_J_per_K_mol_atoms": null}, "ground_state": {"method": "r²SCAN+rVV10", "program": "our DFT code", "energy_above_hull_meV_per_atom": 69, "magnetic_order": "none"}, "notes_on_the_results": {"notes": ["There are imaginary modes at 1 of the 6 wavevectors that were calculated. The lowest calculated mode is 8i cm⁻¹ at q = (1/2, 1/2, 0). It has 56% of its kinetic energy on Ag, 31% on Te and 12% on Se. Ag moves furthest. So the crystal would probably distort at 0 K, unless zero-point motion prevents it. Heat can make such a structure stable, which harmonic phonons can't show.", "The sums over the modes don't count as values, since they need every mode to be real. With every imaginary mode taken as a real one of the same size, the sums over the zone give a mean frequency of 136 cm⁻¹, a zero-point energy of 25.4 meV per atom, and at 298 K an entropy of 44.3 and a heat capacity of 23.6 J/(K·mol of atoms). The lowest gap in the spectrum runs from 158 to 169 cm⁻¹."]}, "run_times": {"this_property": ["Our DFT code, r²SCAN+rVV10 single point, 87 runs: from 29 s (12 atoms, 6×6×6 k-mesh) to 2.2 min (24 atoms, 108 k-points) on 16 vCPUs (AMD EPYC), summing to 1.9 h.", "Our DFT code, r²SCAN DFPT permittivity and Born charges with their ground state (12 atoms, 72 k-points, 252-point k-mesh for the density and further k-points of its own for the field's response): 4.8 min on 16 vCPUs (AMD EPYC).", "phonopy, phonon spectrum and thermal properties from given force constants (12 atoms): 5 s on 4 vCPUs (Intel Xeon).", "phonopy, phonon density of states from given force constants (12 atoms): 2 s on 4 vCPUs (Intel Xeon).", "phonopy, phonon dispersion from given force constants (12 atoms): 2 s on 4 vCPUs (Intel Xeon).", "Together these used 32 vCPU-hours."]}}